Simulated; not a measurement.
{"formula": "C26H48Cl2P2Pd", "space_group": "P1", "property": "band gap under pressure", "method": {"name": "r²SCAN+rVV10, from cells of slightly less and more volume with the shape and atoms relaxed, at 0 K", "program": "dft", "known_error": "In our tests of r²SCAN on nine mostly stiff crystals without moments, the gap's dE/d ln V was on average 1.0 eV from the measured one and its dE/dP 7 meV per GPa, though a soft crystal's error per GPa can be many times that."}, "notes": ["Its molecules, chains or layers are only weakly bound to one another, so the modulus, and any slope per GPa, is rough.", "The remaining notes are on the crystal's structure and ground state.", "In a crystal of molecules, the gap in r²SCAN+rVV10 was typically 35 to 45% narrower than by G₀W₀ in our tests."], "caution": "Some of these results are doubtful; see the notes after them.", "structure": {"cell": {"a": 7.286, "b": 9.201, "c": 10.705, "alpha": 94.21, "beta": 108.22, "gamma": 100.04}, "sites": [["Pd", "1a", 0.0006, 0.0037, 0.0005], ["C", "1a", 0.0304, 0.3908, 0.2005], ["C", "1a", 0.0462, 0.8363, 0.5873], ["C", "1a", 0.083, 0.2171, 0.6678], ["C", "1a", 0.1205, 0.7067, 0.1691], ["C", "1a", 0.1787, 0.3564, 0.6238], ["C", "1a", 0.201, 0.5003, 0.3034], ["C", "1a", 0.2337, 0.1686, 0.7836], ["C", "1a", 0.2687, 0.4833, 0.7387], ["C", "1a", 0.2847, 0.6273, 0.2397], ["C", "1a", 0.3255, 0.2961, 0.8995], ["C", "1a", 0.3425, 0.9961, 0.3788], ["C", "1a", 0.342, 0.8076, 0.9979], ["C", "1a", 0.3596, 0.9153, 0.8991], ["C", "1a", 0.4103, 0.9865, 0.2569], ["C", "1a", 0.4187, 0.4358, 0.8547], ["C", "1a", 0.4872, 0.1428, 0.2297], ["C", "1a", 0.51, 0.0837, 0.4997], ["C", "1a", 0.5877, 0.2388, 0.4732], ["C", "1a", 0.6539, 0.2292, 0.3517], ["C", "1a", 0.6763, 0.6571, 0.5994], ["C", "1a", 0.7605, 0.6195, 0.4902], ["C", "1a", 0.8386, 0.7399, 0.7256], ["C", "1a", 0.8689, 0.4688, 0.1262], ["C", "1a", 0.8804, 0.7579, 0.4615], ["C", "1a", 0.9509, 0.5977, 0.0631], ["C", "1a", 0.9589, 0.8781, 0.6945], ["P", "1a", 0.1397, 0.9965, 0.8424], ["P", "1a", 0.2175, 0.8746, 0.1091], ["H", "1a", 0.0202, 0.1288, 0.5831], ["H", "1a", 0.0689, 0.3889, 0.5407], ["H", "1a", 0.0586, 0.7502, 0.2413], ["H", "1a", 0.0851, 0.3375, 0.1281], ["H", "1a", 0.1338, 0.9344, 0.5659], ["H", "1a", 0.1461, 0.7606, 0.6228], ["H", "1a", 0.1496, 0.5135, 0.771], ["H", "1a", 0.1504, 0.5473, 0.381], ["H", "1a", 0.2089, 0.3198, 0.9376], ["H", "1a", 0.215, 0.0497, 0.3571], ["H", "1a", 0.2949, 0.3305, 0.5862], ["H", "1a", 0.2508, 0.6992, 0.9471], ["H", "1a", 0.3179, 0.4435, 0.3532], ["H", "1a", 0.2928, 0.8848, 0.4011], ["H", "1a", 0.3542, 0.1408, 0.7512], ["H", "1a", 0.3376, 0.5826, 0.7065], ["H", "1a", 0.3456, 0.5816, 0.1673], ["H", "1a", 0.3648, 0.202, 0.2031], ["H", "1a", 0.3888, 0.8634, 0.8139], ["H", "1a", 0.4068, 0.7051, 0.3145], ["H", "1a", 0.4367, 0.2622, 0.9805], ["H", "1a", 0.4614, 0.09, 0.5864], ["H", "1a", 0.4804, 0.5257, 0.9384], ["H", "1a", 0.4854, 1.0082, 0.9452], ["H", "1a", 0.4696, 0.302, 0.4554], ["H", "1a", 0.4879, 0.7912, 0.0561], ["H", "1a", 0.5332, 0.9276, 0.2767], ["H", "1a", 0.5432, 0.4131, 0.8247], ["H", "1a", 0.5421, 0.135, 0.146], ["H", "1a", 0.5683, 0.7276, 0.5645], ["H", "1a", 0.6312, 0.0235, 0.5247], ["H", "1a", 0.5968, 0.5555, 0.6218], ["H", "1a", 0.7062, 0.3403, 0.3304], ["H", "1a", 0.6422, 0.5634, 0.3999], ["H", "1a", 0.708, 0.2994, 0.5606], ["H", "1a", 0.7785, 0.1725, 0.3709], ["H", "1a", 0.754, 0.3881, 0.0495], ["H", "1a", 0.7747, 0.7729, 0.8005], ["H", "1a", 0.7849, 0.8355, 0.4222], ["H", "1a", 0.8004, 0.5128, 0.1948], ["H", "1a", 0.8352, 0.6564, 0.0148], ["H", "1a", 0.8567, 0.5403, 0.522], ["H", "1a", 0.8561, 0.9514, 0.657], ["H", "1a", 0.9359, 0.6648, 0.7682], ["H", "1a", 0.9414, 0.7286, 0.3843], ["H", "1a", 0.9612, 0.2398, 0.7], ["H", "1a", 0.9698, 0.3002, 0.246], ["H", "1a", 1.0031, 0.5518, 0.9859], ["Cl", "1a", 0.7816, 0.1468, 0.8738], ["Cl", "1a", 0.8432, 0.9744, 0.1646]], "relaxed_in": "r²SCAN+rVV10", "starting_structure": "a measured one from the Crystallography Open Database"}, "values": {"gap_slope_with_pressure_meV_per_GPa": 36.9, "gap_slope_with_log_volume_eV": -0.45, "least_direct_gap_slope_with_log_volume_eV": -0.71, "hydrostatic_bulk_modulus_GPa": 12.3}, "ground_state": {"method": "r²SCAN+rVV10", "program": "dft", "energy_above_hull_meV_per_atom": 45, "band_gap_eV": 3.39, "magnetic_order": "none"}, "notes_on_the_results": {"notes": ["With 2% less and more volume (steps of 0.02 in ln V), and the shape and atoms relaxed, the pressure changes by +0.27 and −0.22 GPa, which is a bulk modulus of 12.3 GPa. Each 1% of volume changes a by 0.41%, b by 0.35% and c by 0.30%, and the angles too.", "The r²SCAN+rVV10 gap changes by +10 meV when squeezed and by −8 meV when stretched, so dE/d ln V is −0.45 eV and dE/dP is 36.9 meV per GPa.", "The least direct gap changes by +15 meV when squeezed and by −13 meV when stretched, so its dE/d ln V is −0.71 eV and its dE/dP is 57.9 meV per GPa.", "A slope of under 1 eV in the volume is within the method's error, so even its sign is unsure.", "The remaining notes are on the crystal's structure and ground state.", "Its volume ends 5% smaller than in the measured structure from which it began. The calculation leaves out thermal and zero-point expansion."]}, "run_times": {"this_property": ["r²SCAN+rVV10 relaxation in a fixed cell, 11 runs (79 atoms, 72 k-points): from 1.7 min (1 step) to 5.0 min (6 steps) on 16 vCPUs, summing to 33 min.", "r²SCAN+rVV10 single point with band energies, 3 runs (79 atoms, 18 k-points, bands at 65 k-points): 66 to 87 s each on 16 vCPUs (Intel Xeon), summing to 3.7 min.", "Together these used 9.7 vCPU-hours."]}}